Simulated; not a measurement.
{"formula": "Rb12O5F2", "space_group": "C2/m", "property": "orbital make-up of the electronic states", "method": {"name": "r²SCAN+rVV10, with Löwdin's projections of the states", "program": "our DFT code", "known_error": "In our tests on 61 crystals, our DFT code and VASP agreed within 0.05 eV on a centre and 1 point on a share nine times in ten, but another choice of orbitals often changes a share by 10 to 60% of itself, and typically moves a centre by 0.1 eV, or by 0.3 for an early metal's d and 0.7 for a metal's p."}, "notes": ["Our DFT code projects the states on free atoms' orbitals, made orthogonal by Löwdin's method, and our own script averages over energy, so counts and shares are approximate.", "A shell's centre is the mean energy of the middle 80% of its filled states, over all its element's atoms, and its marks are the means around their 10% and 90% points. Its count includes its share of the bonds, so a formally empty shell has one too.", "What a shell has below the lowest energy that is counted, as in the 2s bands of N, O and F, is left out, so its count can be short.", "Energies are from the valence-band top, and states are counted down to −12 eV, or −17 for Rb 4p. A shell may have gaps between its marks, so its centre is a mean and needn't be a level. Weight in a distant band can pull a mark far out, and the centre too.", "The shares of the highest filled and the lowest empty state are means over any states that are degenerate with them. Those within 0.3 eV can differ, since a flatter band nearby can outweigh that state.", "These states are calculated without spin–orbit coupling, which would split Rb 4p.", "The remaining notes are on the crystal's structure and ground state.", "The gap in r²SCAN+rVV10 is typically 20 to 30% too narrow, by our tests."], "caution": "Some of these results are doubtful; see the notes after them.", "values": {"filled_shells": {"Rb 4p": {"electrons_per_atom": 6.0, "centre_eV": -11.28, "lower_mark_eV": -12.2, "upper_mark_eV": -10.6}, "O 2p": {"electrons_per_atom": 5.4, "centre_eV": -0.42, "lower_mark_eV": -0.7, "upper_mark_eV": -0.1}, "F 2p": {"electrons_per_atom": 5.8, "centre_eV": -4.74, "lower_mark_eV": -4.9, "upper_mark_eV": -4.6}}, "shares_within_0.3_eV_of_the_valence_band_top_percent": {"O 2p": 92, "the rest": 8}, "shares_within_0.3_eV_of_the_conduction_band_bottom_percent": {"O 2p": 4, "the rest": 96}, "shares_of_the_highest_filled_state_percent": {"O 2p": 93, "the rest": 7}, "shares_of_the_lowest_empty_state_percent": {"the rest": 100}}, "structure": {"cell": {"a": 15.714, "b": 7.074, "c": 9.089, "beta": 106.2}, "sites": [["Rb", "4i", 0.0508, 0, 0.2984], ["Rb", "4i", 0.5002, 0, 0.7182], ["Rb", "8j", 0.1555, 0.253, 0.059], ["Rb", "8j", 0.181, 0.2625, 0.6095], ["O", "2a", 0, 0, 0], ["O", "4i", 0.3019, 0, 0.1497], ["O", "4i", 0.3207, 0, 0.6566], ["F", "4h", 0, 0.2318, 0.5]], "relaxed_in": "r²SCAN+rVV10", "starting_structure": "a calculated one from the Alexandria database"}, "ground_state": {"method": "r²SCAN+rVV10", "program": "our DFT code", "energy_above_hull_meV_per_atom": 54, "magnetic_order": "none"}, "notes_on_the_results": {"notes": ["The highest energy at which Rb 4p holds most of the states is −10.41 eV, and the next band begins 5.50 eV above that.", "The rest of the states lies in shells that aren't named, such as most elements' outer s, or in no orbital, as between the atoms. At the conduction-band bottom it is so large that the named shells are a poor description. Most metals' empty p shells aren't projected on, so their neighbours' counts and shares take in part of that weight."]}, "run_times": {"this_property": ["Our DFT code, r²SCAN+rVV10 single point with density of states (19 atoms, 48 k-points, 567-point k-mesh for the density of states): 1.7 min on 16 vCPUs (Intel Xeon)."]}}